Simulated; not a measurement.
{"formula": "CuGaGe", "space_group": "F-43m", "property": "relaxed structure and formation energy", "method": {"name": "r²SCAN", "program": "dft", "known_error": "On alloys and other crystals with few anions or none in our tests, it missed measured formation enthalpies by 0.05 eV per atom and volumes by 1.5% on average. Its competing phases and elements may have used any of our builds. Put on one zero, their energies agreed within 0.13 meV per atom in nine of ten, but about one magnetic run in fifty ended in another state."}, "notes": ["A learned potential took the relaxation's first steps, and DFT finished it. No distortion of lower symmetry was looked for, except any that an order of spins or orbitals brings, so the crystal may be unstable against one.", "The hull is built from a list of measured and predicted phases of these elements, in the same method. Most of those were relaxed by a learned potential and then loosely by DFT, which in a few left the potential's cell as it was.", "In our tests the cohesive energies of 22 transition metals missed by 0.4 eV per atom on average, and a compound carries its elements' errors in proportion.", "The states at the Fermi level are averaged over about 0.1 eV.", "The formation energy is relative to fcc Cu, α-Ga and diamond Ge.", "Our list of phases has no other structure of this formula, so none was compared."], "values": {"formation_energy_eV_per_atom": 0.027, "energy_above_hull_meV_per_atom": 104, "cohesive_energy_eV_per_atom": 3.51, "band_gap_eV": 0.0, "states_at_fermi_level_per_eV_per_atom": 0.29, "unenhanced_sommerfeld_coefficient_mJ_per_K2_per_mol_of_atoms": 0.69, "density_g_per_cm3": 7.0, "volume_Å3_per_atom": 16.27, "magnetic_order": "none", "dimensions_of_bonding": 3, "is_polar": false, "nearest_neighbours_Å": {"Cu–Ga": 2.51, "Cu–Ge": 2.51}, "neighbours": {"Cu": "4 Ga at 2.51 Å and 4 Ge at 2.51 Å", "Ga": "4 Cu at 2.51 Å and 6 Ge at 2.90 Å", "Ge": "4 Cu at 2.51 Å and 6 Ga at 2.90 Å"}, "lowest_mixture_of_other_formulas": [{"formula": "CuGa", "space_group": "C2/m", "share_of_atoms": 0.667, "formation_energy_eV_per_atom": -0.116, "structure_is_from": "our own calculations"}, {"formula": "Ge", "share_of_atoms": 0.333}], "energy_above_that_mixture_meV_per_atom": 104}, "structure": {"cell": {"a": 5.801}, "sites": [["Cu", "4a", 0, 0, 0], ["Ga", "4c", 0.25, 0.25, 0.25], ["Ge", "4d", 0.75, 0.75, 0.75]], "relaxed_in": "r²SCAN", "before_relaxation": {"source": "a calculated one from the Alexandria database", "space_group": "F-43m", "cell": {"a": 5.894}, "sites": [["Cu", "4a", 0, 0, 0], ["Ga", "4c", 0.25, 0.25, 0.25], ["Ge", "4d", 0.75, 0.75, 0.75]]}}, "notes_on_the_results": {"notes": ["No lower state came from starting with parallel spins."]}, "run_times": {"relaxation_and_ground_state": ["The learned potential PET-MAD, first guess at the structure, which DFT may not use (3 atoms): 13 s on 4 vCPUs (Intel Xeon).", "r²SCAN single point, 4 runs (3 atoms): from 6 s (6×6×6 k-mesh, spin-polarised) to 11 s (9×9×9 k-mesh, spin-polarised, light settings) on 4 vCPUs (Intel Xeon), summing to 35 s.", "r²SCAN relaxation, 2 runs (3 atoms): 8 s (9×9×9 k-mesh, 4 steps) and 16 s (16×16×16 k-mesh, 5 steps) on 4 vCPUs (Intel Xeon).", "r²SCAN single point with band energies (3 atoms, 1,024 k-points, bands at 145 k-points): 14 s on 4 vCPUs (Intel Xeon).", "Together these used 5.7 vCPU-minutes."]}}